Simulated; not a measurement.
{"title": "an adsorbed ReCl₄ taking Cl from the terrace, and leaving as ReCl₅, on Re(0001) with 1 Cl on the cell's terrace", "sort": "a metal adatom's uptake of a ligand, and its desorption", "process": "chemical etching, by neutral molecules or atoms in a vacuum, with no ions, light or solvent", "equation": "*ReCl₄ + *Cl → ReCl₅(g)", "notation": "A star marks an atom or group that is bound to the metal, and (g) one molecule in the gas. The adatom is written with every ligand that touches it, whether or not that also touches the terrace.", "surface": "Re(0001), with one Re adatom as *ReCl₄, and 1 further Cl on the terrace in each cell (1.0 per nm²). A learned potential relaxed 240 arrangements, and DFT 3 of the lowest that have just those ligands on the adatom, a further Cl near it and a whole terrace. The lowest that kept those ligands and the terrace in DFT began the search for paths. But the energies count from a form that r²SCAN+rVV10 puts about 0.19 eV lower. It came from a later check, which compared the minima that DFT had already met with any new ones that a learned potential proposed and DFT relaxed, with the further Cl at any distance. Another may be lower still.", "series": [{"series": "A metal's adatom takes a ligand from the terrace and desorbs (the element that it takes: Cl; the atoms of that element that it already has: 4; its other ligands, which are O atoms: 0; the atoms of that element on the cell's terrace: 1)", "what_changes": "the metal and its face", "here": "Re on Re(0001)"}, {"series": "A metal's adatom takes a ligand from the terrace and desorbs (the metal and its face: Re on Re(0001); the atoms of that element that it already has: 4; its other ligands, which are O atoms: 0; the atoms of that element on the cell's terrace: 1)", "what_changes": "the element that it takes", "here": "Cl"}, {"series": "A metal's adatom takes a ligand from the terrace and desorbs (the metal and its face: Re on Re(0001); the element that it takes: Cl; its other ligands, which are O atoms: 0; the atoms of that element on the cell's terrace: 1)", "what_changes": "the atoms of that element that it already has", "here": 4}, {"series": "A metal's adatom takes a ligand from the terrace and desorbs (the metal and its face: Re on Re(0001); the element that it takes: Cl; the atoms of that element that it already has: 4; its other ligands, which are O atoms: 0)", "what_changes": "the atoms of that element on the cell's terrace", "here": 1}], "method": {"slab": "The slab was cut from the bulk crystal, with 4 atomic layers. The lowest 2 are held at the bulk's places. For this record DFT relaxed all but the 32 held atoms of the slab's 70 (Re₆₅Cl₅), in a periodic cell of 11.01 by 11.01 Å at 120° (1.05 nm²) that is 22.5 Å high.", "dft": "Plane-wave PAW DFT, with a cutoff of 510 eV (around which the plane waves fade out), a 3×3 mesh of k-points centred on Γ, Gaussian smearing of 0.2 eV and a dipole correction. Each gas is one molecule in a box, at the same cutoff. Structures were converged on r²SCAN+rVV10's own forces, to 0.03 eV/Å unless a doubt says otherwise, by our optimiser, in which a learned potential only chooses the next point. Each energy is then a single point with a search for lower electronic states, magnetic ones included. The values in rev-vdW-DF2 and RPBE are such single points on r²SCAN+rVV10's structures, and not those methods' own minima or saddles. RPBE has no dispersion term, so can put a state that dispersion binds, as it does a large adsorbed molecule, far too high.", "search": "Paths were searched with the potential PET-MAD (PET-MAD-S 1.6, learned from r²SCAN without spin), with D3(BJ) added. From 2 choices of reacting atoms it relaxed 240 poses with the bonds half made, tried to climb from 0 of them to saddles, and drove the bonds from 78 other starts, and found 0 paths. The choices were of these sorts: with Cl pulled along the terrace; with Cl pulled off the terrace. A path, or another reaction altogether, may exist. Beside those counts, a second search from 20 new starts, with another learned potential, offered DFT no further path.", "zero_point_terms": "They are harmonic, from the vibrations of 9 atoms at and around the reacting bonds, with all the others held."}, "known_errors": ["This sort of step hasn't been checked against measurements. In a related check of 14 measured bonds of H, O, Cl and I atoms to metals, r²SCAN+rVV10 overbound by a mean 12% (28% in the four with a halogen), where RPBE erred by 5%.", "In 25 such steps whose site and path were searched again, from other seeds and harder, the barrier moved by a mean 0.09 eV (16%). It fell by 0.1 to 0.2 eV in four, and rose by 0.1 to 0.5 eV in six. ", "Energies are electronic ones, extrapolated to no smearing, with no zero-point, thermal or entropy terms and no spin–orbit coupling. They hold for this slab and coverage, and the slab's size wasn't varied for this case.", "The adatom stands for one that a step edge, an ion or earlier etching has supplied, and the cost of making it isn't included. Real metals often etch through a thicker reacted layer, or as dimers and trimers, which weren't calculated."], "doubts": ["The leaving molecule has an open shell, for which semilocal DFT without spin–orbit coupling is less sure. That bears only on the energies to the gas.", "Some of these results are doubtful; see the notes after them."], "reacting_bonds": {"mechanism_searched": "The adatom binds one more Cl, which may also stay bound to the terrace. The path ends at the adsorbed ReCl₅, if that has a minimum, and the desorption is then given only as an energy.", "bonds_to_form": ["Re65–Cl70"], "bonds_free_to_break_or_stay": ["Re64–Cl70", "Re61–Cl70"]}, "outcome": "No path for this step was found, so the barrier is unknown. The search ended thus: “The search with the potential found no path.” The product is the lowest that a separate search with the potential found, relaxed by DFT.", "values": [{"quantity": "barrier", "definition": "No path was found.", "eV": null}, {"quantity": "reaction energy", "definition": "The energy of the products apart less that of the surface before the step. It's negative where the step releases energy.", "eV": {"r²SCAN+rVV10": 6.65, "rev-vdW-DF2": 6.06, "RPBE": 3.7}, "agreement": "The slab's 2 methods with dispersion agree on the sign, and span 0.59 eV, or 9% of r²SCAN+rVV10's value. RPBE, without dispersion, has the same sign as r²SCAN+rVV10.", "zero_point_term_to_add_eV": {"r²SCAN+rVV10": -0.01}}, {"quantity": "reaction energy to the lowest adsorbed product found", "definition": "The energy of the lowest adsorbed product of a separate search, to which no path was calculated, less that of the surface before the step. In it the adatom is on 3 terrace atoms, and has Cl at 2.35 Å (clear of the terrace), Cl at 2.37 Å (on 1 terrace atom), Cl at 2.37 Å (on 1 terrace atom), Cl at 2.51 Å (on 2 terrace atoms) and Cl at 2.51 Å (on 2 terrace atoms).", "eV": {"r²SCAN+rVV10": 0.93, "rev-vdW-DF2": 0.78, "RPBE": 0.64}, "agreement": "The slab's 2 methods with dispersion agree on the sign, and span 0.15 eV, or 16% of r²SCAN+rVV10's value. RPBE, without dispersion, has the same sign as r²SCAN+rVV10."}, {"quantity": "desorption energy from the lowest adsorbed product found", "definition": "The energy of the products apart less that of this adsorbed product. No barrier to it was searched for.", "eV": {"r²SCAN+rVV10": 5.73, "rev-vdW-DF2": 5.28, "RPBE": 3.06}, "agreement": "The slab's 2 methods with dispersion agree on the sign, and span 0.45 eV, or 8% of r²SCAN+rVV10's value. RPBE, without dispersion, has the same sign as r²SCAN+rVV10."}], "states": {"about": "All of these are r²SCAN+rVV10's, unless a key names another method. An atom's number is its place in the cell, and a bonded neighbour is any atom within about 1.3 times the sum of the covalent radii, which at a saddle can be a mere contact. Energies count from the surface before the step, with any arriving gas far away. Atoms' moments are Hirshfeld's. Where a molecule has no bound empty level, its LUMO is a state of its box. A d band's centre is taken from 10 eV below the Fermi level to 5 eV above. The dipole is the whole cell's, and is positive where its positive end is on top.", "in_order": [{"state": "the surface before the step", "is": "a minimum", "energy_eV": 0.0, "lengths_Å": {"Re65–Cl70": 5.71, "Re64–Cl70": 4.64, "Re61–Cl70": 2.52}, "bonded_neighbours_Å": {"Re61": "Cl70 2.52, 9 Re at 2.63 to 2.83", "Re64": "9 Re at 2.61 to 2.77", "Re65": "Cl67 2.36, Cl66 2.36, Cl68 2.42, Cl69 2.42, Re55 2.50, Re54 2.50, Re59 3.05, Re50 3.24", "Cl70": "Re57 2.51, Re62 2.52, Re61 2.52"}, "bader_charges_e": {"Re61": 0.09, "Re64": -0.03, "Re65": 0.87, "Cl70": -0.55}, "work_function_eV": 4.84, "d_band_centres_from_the_fermi_level_eV": {"Re61": -0.81, "Re64": -0.73, "Re65": -1.34}, "dipole_e_Å": 0.26}, {"state": "the surface after the step", "is": "a minimum", "bonded_neighbours_Å": {"Re61": "9 Re at 2.62 to 2.75", "Re64": "9 Re at 2.63 to 2.75"}, "bader_charges_e": {"Re61": -0.08, "Re64": -0.08}, "work_function_eV": 5.12, "dipole_e_Å": 0.11}, {"state": "the leaving gas", "is": "a molecule of ReCl₅", "lengths_Å": {"Re65–Cl70": 2.31}, "bonded_neighbours_Å": {"Re65": "Cl68 2.20, Cl66 2.20, Cl69 2.20, Cl67 2.31, Cl70 2.31", "Cl70": "Re65 2.31"}, "bader_charges_e": {"Re65": 1.95, "Cl70": -0.46}, "moments_muB": {"molecule": 2.0, "Re65": 1.39, "Cl67": 0.21, "Cl70": 0.21}, "homo_lumo_gap_eV": {"r²SCAN+rVV10": 1.39}}]}, "structures": {"about": "Positions in Å of the reacting groups and the atoms that hold them, with the vacuum along +z. The minima and saddles are r²SCAN+rVV10's. The slab is periodic in its plane, so two bonded atoms may be printed a cell apart.", "the surface before the step": "Re50 0.00 3.18 12.69; Re54 2.82 3.12 12.71; Re55 1.36 5.65 12.71; Re57 -4.17 0.77 12.64; Re59 4.18 5.59 12.74; Re61 -1.34 0.78 12.64; Re62 -2.75 3.22 12.64; Re64 5.50 7.96 12.58; Re65 2.18 4.44 14.73; Cl66 0.19 3.29 15.27; Cl67 4.16 5.58 15.26; Cl68 3.41 2.38 15.07; Cl69 1.02 6.54 15.07; Cl70 -2.77 1.58 14.56", "the surface after the step": "Re50 11.01 3.18 12.61; Re54 13.76 3.18 12.61; Re55 12.38 5.56 12.61; Re57 6.88 0.79 12.61; Re59 9.63 -3.97 12.61; Re61 9.63 0.79 12.61; Re62 8.26 3.18 12.61; Re64 11.01 -1.59 12.61"}, "notes_on_the_results": {"doubts": ["The single point of the lowest adsorbed product has a force of 0.13 eV/Å, where the run that made its structure had 0.02. That run had no spin, and the single point has moments."]}, "run_times": ["search for an adatom's site with the learned potential PET-MAD and D3(BJ), 2 runs (70 atoms): 569 to 846 s each on 16 vCPUs (AMD EPYC, Intel Xeon).", "r²SCAN+rVV10 relaxation, with the learned potential PET-MAD choosing the steps, 9 runs (64 to 70 atoms): 121 to 1,137 s each on 16 vCPUs (AMD EPYC, AMD EPYC 9755, Intel Xeon).", "r²SCAN+rVV10 single point, with a search for lower electronic states, 9 runs (64 to 70 atoms): 618 to 2,773 s each on 16 vCPUs (AMD EPYC, AMD EPYC 9755, Intel Xeon).", "r²SCAN+rVV10 relaxations of a molecule in the DFT code, from several shapes and spins (6 atoms): 1,127 s on 8 vCPUs (Intel Xeon).", "search for the step's paths with the learned potential PET-MAD and D3(BJ), 2 runs (70 atoms): 5,475 to 11,431 s each on 16 vCPUs (AMD EPYC).", "starts for a second search with the learned potential PET-MAD and D3(BJ), 2 runs (70 atoms): 437 to 438 s each on 8 vCPUs (AMD EPYC, Intel Xeon).", "searches for saddles and their ends with a learned potential, and not DFT, 2 runs (70 atoms): 104 to 185 s each on one shared H100.", "search for the lowest product with the learned potential PET-MAD and D3(BJ) (70 atoms): 163 s on 16 vCPUs (AMD EPYC).", "r²SCAN+rVV10 relaxation of a molecule in the DFT code, with the learned potential PET-MAD choosing the steps, 2 runs (6 atoms): 83 to 87 s each on 8 vCPUs (Intel Xeon).", "r²SCAN+rVV10 single point of a molecule in the DFT code, with a search for lower electronic states, 2 runs (6 atoms): 61 to 67 s each on 8 vCPUs (Intel Xeon).", "rev-vdW-DF2 single point of a molecule in the DFT code, with a search for lower electronic states (6 atoms): 80 s on 8 vCPUs (Intel Xeon).", "RPBE single point of a molecule in the DFT code, with a search for lower electronic states (6 atoms): 41 s on 8 vCPUs (Intel Xeon).", "rev-vdW-DF2 single point, with a search for lower electronic states, 3 runs (64 to 70 atoms): 402 to 650 s each on 16 vCPUs (AMD EPYC 9755, Intel Xeon).", "RPBE single point, with a search for lower electronic states, 3 runs (64 to 70 atoms): 328 to 443 s each on 16 vCPUs (AMD EPYC 9755, Intel Xeon).", "r²SCAN+rVV10 force constants by finite differences in the DFT code, 2 runs (64 to 70 atoms): 472 to 1,877 s each on 16 vCPUs (AMD EPYC, Intel Xeon 6975P-C).", "r²SCAN+rVV10 force constants by finite differences in the DFT code (6 atoms): 614 s on 8 vCPUs (Intel Xeon)."]}